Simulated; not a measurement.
{"layers_of": "WCp", "formula": "WC5H5", "series": "Only the coverage changes.", "abbreviations": {"Cp": "cyclopentadienyl, C5H5"}, "face": "tetragonal WSi₂(112)", "about": "Part of a network of reactions for the thermal atomic layer deposition of WSi2 on itself. The slab was cut from the crystal at rev-vdW-DF2's lattice (a = 3.226, c = 7.858 Å), and is 8.4 Å thick, with its lowest 57% of atoms held and Si outermost. In rev-vdW-DF2 it had the lowest surface energy of 19 endings of 9 low-index faces that aren't polar, each in its smallest cell, at chemical potentials midway between those of the film's equilibria with its two neighbouring solids. In rev-vdW-DF2's tests of this slab with Cl, CO and an adatom, a finer k-mesh than the energies' moved an energy of adsorption by up to 0.005 eV (0.3%), a wider cell (where the site was the same) by 0.04 eV (2.4%), and more held layers by 0.09 eV (5.5%), where the percentages are of those energies' mean size. Its outer atoms shift off their symmetric places, in patterns that lie within 0.02 eV a cell of one another. The film is taken to be this form of the crystal, though it may grow in another, or be amorphous.", "method": "Plane-wave PAW DFT in our DFT code. rev-vdW-DF2 made the structures and vibrations, from starts that learned potentials proposed, and r²SCAN+rVV10, optB88-vdW and RPBE are single points on those structures. optB88-vdW is close kin to rev-vdW-DF2, so their agreement shows little. RPBE has no dispersion, so it binds large fragments too weakly, to the slab and to each other. A star marks what is adsorbed. Energies are electronic, with no zero-point energy unless they say so. PET-MAD ran with D3 dispersion. The slab is W32Si80, with its lowest 64 atoms held, in a cell of 1.66 nm² by 27.5 Å, with a dipole correction. Its k-mesh is 2×2 shifted for structures and 3×3 shifted for energies, which are extrapolated from a Gaussian smearing of 0.2 eV. Each energy had a search for lower electronic states. rev-vdW-DF2's also tested for a magnet, and the other methods have spin only where it found one. Each layer is the lowest that was found with every copy whole and touching the slab, and with no atom of the slab over about 1.8 Å from its site. It has to repeat with the cell, so an order that doesn't fit is missed. Copies may not come within bonding distance, of about 1.25 single bonds, except by metal, Si or B atoms, or as bare P. Nothing here tests a layer against breaking up, or against a compound of the film. The cell holds only a few copies, and some counts can't pack evenly in it. So where the binding jumps, and by how much, depends on the cell as well as on the ligand. ", "known_errors": ["Against 9 binding energies of H, O and small molecules on Ru, Rh and Ir, derived from measurements, the mean absolute error was 0.33 eV (29% of the mean size) in rev-vdW-DF2, 0.49 (43%) in r²SCAN+rVV10, 0.33 (29%) in optB88-vdW and 0.29 (25%) in RPBE. In rev-vdW-DF2, all of them were too strong. RPBE's error is mostly that of NH₃ and two alkanes, which it binds too weakly or not at all. In rev-vdW-DF2, 7 differences between them of over 0.2 eV (0.61 on average) were 25% off, and 100% had the right sign. So rev-vdW-DF2 missed our pass mark (0.2 eV and 25%, with differences under 50% off and 85% right in sign). Trends between faces are barely tested. No measured case had a halogen, a precursor or a large ligand, or was on Mo or a compound.", "Against the 7 densest layers seen in vacuum on Ru and Rh, the mean absolute error was 0.10 of a layer (17% of the mean size) in rev-vdW-DF2, 0.14 (23%) in r²SCAN+rVV10, 0.10 (17%) in optB88-vdW and 0.08 (14%) in RPBE. Ours end where one more molecule binds by under 30 kT, partly at assumed temperatures, and Cl's and Br's were 56% and 31% too dense in rev-vdW-DF2, though slow sticking may limit the measured ones. Against 2 measured falls of binding with coverage on Ru, the mean absolute error was 0.18 eV (41% of the mean size) in rev-vdW-DF2, 0.15 (34%) in r²SCAN+rVV10, 0.18 (40%) in optB88-vdW and 0.07 (16%) in RPBE. So rev-vdW-DF2 met our pass mark (20% in the layers, and 0.2 eV and 50% in the falls). No measured case was of a large ligand, or on Mo or a compound.", "For 42 random fragments and faces, a search twice as long from another seed differed by 0.010 eV a copy on average over 216 counts (4% of their mean change with coverage), and 0.24 at worst, where no atom of the slab had moved by over 0.8 Å. Where one had, it was 0.037 eV a copy on average over 69 counts (11% of their mean change with coverage), and 0.23 at worst.", "In 54 random cases with no spin in the narrower cells, VASP's r²SCAN+rVV10 gave the changes in a copy's mean energy with coverage within 0.011 eV of this program's on average (2.4% of their mean size), and 0.05 eV at worst."], "search": "At each count the learned potential PET-MAD began 48 to 96 relaxations, of ordered and random arrangements and of changes to the lowest. Another learned potential also ranked the lowest, with short anneals. DFT relaxed up to 4 of each count, and a lower one may exist.", "reaction": "W(solid) + 5 CH4(g) → W(Cp)* + 7.5 H2(g)", "how_to_read": "A further copy's energy is the mean for those added since the row before. Structures have z from the clean slab's highest atom, and leave out H. Distances between copies leave out H.", "clean_face_in_rev-vdW-DF2": {"sides_Å": [[12.88, 0.0], [-0.06, 12.88]], "repeats_of_its_smallest_cell": 8, "work_function_eV": 4.64, "highest_atoms_Å": "Si 7.87 7.90 -1.62; Si 1.43 7.90 -1.62; Si 4.66 4.68 -1.62; Si 7.89 1.46 -1.62; Si 11.10 4.68 -1.62; Si 1.46 1.46 -1.62; Si 4.63 11.12 -1.62; Si 11.07 11.12 -1.62; W 10.33 7.14 -1.21; W 3.89 7.14 -1.21; W 7.12 3.92 -1.21; W 10.36 0.70 -1.21; W 0.68 3.92 -1.21; W 3.92 0.70 -1.21; W 7.10 10.36 -1.21; W 0.66 10.36 -1.21; Si 9.48 9.53 -0.52; Si 3.04 9.53 -0.51; Si 6.28 6.31 -0.52; Si 9.51 3.09 -0.51; Si 12.71 6.31 -0.51; Si 3.07 3.09 -0.52; Si 6.25 12.75 -0.52; Si 12.69 12.75 -0.52; Si 8.75 5.58 0.00; Si 2.30 5.59 0.00; Si 5.53 2.38 0.00; Si 8.71 12.03 0.00; Si 11.98 2.37 0.00; Si 2.28 12.03 0.00; Si 5.52 8.80 0.00; Si 11.95 8.81 0.00"}, "layers": [{"copies": 1, "per_nm²": 0.6, "each_further_copy_eV": {"rev-vdW-DF2": 3.83, "r²SCAN+rVV10": 4.31, "optB88-vdW": 3.89, "RPBE": 5.07, "range": "1.24 eV, 29% of their mean size (0.48 eV without RPBE)", "signs": "agree"}, "in_rev-vdW-DF2": {"copies_by_their_bonds": {"W to 5 Si and 2 W": 1}, "bonds_to_the_slab_Å": {"W–Si": "2.54 to 2.61", "W–W": "3.27"}, "mean_bader_charge_e": 0.24, "work_function_eV": 4.09, "largest_move_of_a_slab_atom_Å": 0.18, "structure_Å": "W 1.40 7.87 0.78; C 0.61 7.02 2.80; C 2.03 6.86 2.79; C 2.62 8.16 2.73; C 1.57 9.12 2.72; C 0.32 8.42 2.78"}}, {"copies": 2, "per_nm²": 1.2, "each_further_copy_eV": {"rev-vdW-DF2": 3.87, "r²SCAN+rVV10": 4.36, "optB88-vdW": 3.9, "RPBE": 5.21, "range": "1.34 eV, 31% of their mean size (0.49 eV without RPBE)", "signs": "agree"}, "mean_of_all_copies_eV": {"rev-vdW-DF2": 3.85, "r²SCAN+rVV10": 4.34, "optB88-vdW": 3.89, "RPBE": 5.14}, "in_rev-vdW-DF2": {"copies_by_their_bonds": {"W to 5 Si and 2 W": 2}, "bonds_to_the_slab_Å": {"W–Si": "2.53 to 2.62", "W–W": "3.27 to 3.28"}, "to_the_nearest_other_copy_Å": "4.20", "mean_bader_charge_e": 0.18, "work_function_eV": 3.78, "largest_move_of_a_slab_atom_Å": 0.24, "structure_Å": "W 1.44 1.44 0.79; C 0.50 0.79 2.82; C 0.56 2.22 2.81; C 1.94 2.60 2.74; C 2.72 1.41 2.71; C 1.84 0.29 2.78; W 7.87 1.44 0.79; C 7.02 0.66 2.82; C 6.87 2.08 2.80; C 8.17 2.67 2.73; C 9.13 1.61 2.72; C 8.42 0.36 2.79"}}, {"copies": 3, "per_nm²": 1.8, "each_further_copy_eV": {"rev-vdW-DF2": 3.79, "r²SCAN+rVV10": 4.32, "optB88-vdW": 3.81, "RPBE": 5.14, "range": "1.35 eV, 32% of their mean size (0.53 eV without RPBE)", "signs": "agree"}, "mean_of_all_copies_eV": {"rev-vdW-DF2": 3.83, "r²SCAN+rVV10": 4.33, "optB88-vdW": 3.87, "RPBE": 5.14}, "in_rev-vdW-DF2": {"copies_by_their_bonds": {"W to 5 Si and 2 W": 3}, "bonds_to_the_slab_Å": {"W–Si": "2.52 to 2.62", "W–W": "3.27 to 3.28"}, "to_the_nearest_other_copy_Å": "4.14 to 4.22", "mean_bader_charge_e": 0.15, "work_function_eV": 3.59, "largest_move_of_a_slab_atom_Å": 0.29, "structure_Å": "W 1.43 1.43 0.78; C 0.44 0.89 2.82; C 0.65 2.31 2.80; C 2.06 2.55 2.74; C 2.72 1.28 2.71; C 1.72 0.25 2.78; W 7.84 7.87 0.78; C 7.91 9.15 2.71; C 9.04 8.26 2.74; C 8.54 6.92 2.81; C 7.11 6.98 2.82; C 6.72 8.35 2.78; W 7.88 1.46 0.79; C 6.80 1.98 2.80; C 7.14 0.59 2.84; C 8.57 0.50 2.81; C 9.11 1.82 2.72; C 8.01 2.74 2.71"}}, {"copies": 4, "per_nm²": 2.4, "each_further_copy_eV": {"rev-vdW-DF2": 3.9, "r²SCAN+rVV10": 4.5, "optB88-vdW": 3.9, "RPBE": 5.32, "range": "1.42 eV, 32% of their mean size (0.60 eV without RPBE)", "signs": "agree"}, "mean_of_all_copies_eV": {"rev-vdW-DF2": 3.85, "r²SCAN+rVV10": 4.37, "optB88-vdW": 3.87, "RPBE": 5.18}, "in_rev-vdW-DF2": {"copies_by_their_bonds": {"W to 5 Si and 2 W": 4}, "bonds_to_the_slab_Å": {"W–Si": "2.52 to 2.62", "W–W": "3.25 to 3.29"}, "to_the_nearest_other_copy_Å": "4.11 to 4.12", "mean_bader_charge_e": 0.13, "work_function_eV": 3.54, "largest_move_of_a_slab_atom_Å": 0.19, "structure_Å": "W 7.87 7.87 0.78; C 6.98 8.63 2.81; C 6.98 7.20 2.84; C 8.34 6.76 2.78; C 9.18 7.91 2.69; C 8.34 9.07 2.71; W 1.42 7.87 0.78; C 1.82 9.10 2.71; C 0.49 8.59 2.80; C 0.56 7.16 2.84; C 1.94 6.79 2.79; C 2.72 7.99 2.69; W 7.88 1.46 0.78; C 7.55 2.71 2.72; C 6.75 1.53 2.82; C 7.63 0.41 2.85; C 8.97 0.90 2.76; C 8.92 2.32 2.70; W 1.43 1.46 0.78; C 1.20 2.75 2.70; C 0.26 1.67 2.80; C 1.00 0.45 2.84; C 2.40 0.78 2.79; C 2.52 2.20 2.72"}}, {"copies": 5, "per_nm²": 3.0, "each_further_copy_eV": {"rev-vdW-DF2": 5.13, "r²SCAN+rVV10": 5.65, "optB88-vdW": 5.16, "RPBE": 7.76, "range": "2.63 eV, 44% of their mean size (0.52 eV without RPBE)", "signs": "agree"}, "mean_of_all_copies_eV": {"rev-vdW-DF2": 4.1, "r²SCAN+rVV10": 4.63, "optB88-vdW": 4.13, "RPBE": 5.7}, "in_rev-vdW-DF2": {"copies_by_their_bonds": {"W to 5 Si and 2 W": 4, "W to 5 Si and 1 W": 1}, "bonds_to_the_slab_Å": {"W–Si": "2.50 to 2.69", "W–W": "3.19 to 3.33"}, "to_the_nearest_other_copy_Å": "3.09 to 3.28", "mean_bader_charge_e": 0.1, "work_function_eV": 3.54, "largest_move_of_a_slab_atom_Å": 0.32, "structure_Å": "W 11.30 4.68 0.85; C 12.04 3.55 2.81; C 10.97 4.41 3.20; C 11.40 5.75 2.99; C 12.71 5.73 2.44; C 13.10 4.36 2.33; W 4.58 4.70 0.80; C 5.67 5.13 2.78; C 5.06 3.85 2.92; C 3.64 4.01 2.84; C 3.37 5.40 2.68; C 4.62 6.09 2.62; W 4.39 11.11 0.84; C 4.38 10.10 2.99; C 3.04 10.17 2.52; C 2.70 11.55 2.39; C 3.85 12.33 2.74; C 4.88 11.43 3.14; W 7.91 14.24 0.80; C 7.90 15.21 2.90; C 7.07 14.04 2.97; C 7.89 12.90 2.73; C 9.23 13.35 2.54; C 9.23 14.76 2.63; W 7.96 8.01 0.81; C 7.53 9.32 2.68; C 7.33 7.96 3.07; C 8.58 7.28 2.95; C 9.54 8.23 2.49; C 8.90 9.49 2.36"}}, {"copies": 6, "per_nm²": 3.6, "each_further_copy_eV": {"rev-vdW-DF2": 5.56, "r²SCAN+rVV10": 6.15, "optB88-vdW": 5.58, "RPBE": 7.79, "range": "2.23 eV, 36% of their mean size (0.59 eV without RPBE)", "signs": "agree"}, "mean_of_all_copies_eV": {"rev-vdW-DF2": 4.35, "r²SCAN+rVV10": 4.88, "optB88-vdW": 4.37, "RPBE": 6.05}, "in_rev-vdW-DF2": {"copies_by_their_bonds": {"W to 5 Si and 2 W": 6}, "bonds_to_the_slab_Å": {"W–Si": "2.48 to 2.73", "W–W": "3.18 to 3.40"}, "to_the_nearest_other_copy_Å": "2.93 to 3.07", "mean_bader_charge_e": 0.09, "work_function_eV": 3.5, "largest_move_of_a_slab_atom_Å": 0.28, "structure_Å": "W 4.51 4.67 0.79; C 4.51 5.98 2.68; C 3.23 5.36 2.65; C 3.41 3.95 2.77; C 4.80 3.70 2.90; C 5.49 4.95 2.85; W 11.27 11.08 0.83; C 12.31 9.91 2.64; C 11.17 10.47 3.26; C 11.27 11.88 3.17; C 12.48 12.21 2.51; C 13.12 10.98 2.18; W 11.31 4.73 0.83; C 13.09 4.34 2.28; C 11.98 3.65 2.86; C 11.03 4.63 3.27; C 11.55 5.91 2.95; C 12.82 5.74 2.34; W 4.44 11.16 0.82; C 4.44 12.56 2.64; C 3.12 12.04 2.57; C 3.19 10.63 2.79; C 4.54 10.29 3.02; C 5.33 11.48 2.93; W 7.88 7.92 0.81; C 7.31 8.92 2.85; C 7.30 7.53 3.09; C 8.61 7.03 2.85; C 9.42 8.14 2.45; C 8.60 9.31 2.47; W 7.94 1.46 0.81; C 7.32 1.16 3.10; C 8.50 0.40 2.83; C 9.53 1.32 2.44; C 8.98 2.63 2.49; C 7.63 2.53 2.88"}}, {"copies": 7, "per_nm²": 4.2, "each_further_copy_eV": {"rev-vdW-DF2": 7.21, "r²SCAN+rVV10": 7.83, "optB88-vdW": 7.15, "RPBE": 9.35, "range": "2.20 eV, 28% of their mean size (0.68 eV without RPBE)", "signs": "agree"}, "mean_of_all_copies_eV": {"rev-vdW-DF2": 4.76, "r²SCAN+rVV10": 5.3, "optB88-vdW": 4.77, "RPBE": 6.52}, "in_rev-vdW-DF2": {"copies_by_their_bonds": {"W to 5 Si and 2 W": 7}, "bonds_to_the_slab_Å": {"W–Si": "2.48 to 2.70", "W–W": "3.17 to 3.38"}, "to_the_nearest_other_copy_Å": "2.89 to 3.15", "mean_bader_charge_e": 0.07, "work_function_eV": 3.68, "largest_move_of_a_slab_atom_Å": 0.27, "structure_Å": "W 1.48 1.49 0.81; C 1.90 2.92 2.56; C 2.95 1.95 2.50; C 2.40 0.69 2.80; C 1.02 0.85 3.06; C 0.71 2.23 2.91; W 10.96 4.80 0.81; C 12.04 5.10 2.79; C 11.01 4.16 3.09; C 9.76 4.79 2.91; C 9.99 6.14 2.52; C 11.39 6.33 2.44; W 4.87 -1.84 0.84; C 6.51 -1.27 2.33; C 6.40 -2.67 2.50; C 5.15 -2.93 3.11; C 4.47 -1.70 3.28; C 5.31 -0.66 2.79; W 4.87 4.73 0.83; C 6.37 5.81 2.34; C 6.64 4.41 2.31; C 5.53 3.74 2.90; C 4.55 4.70 3.24; C 5.09 5.98 2.92; W 1.43 7.91 0.82; C 2.22 9.22 2.57; C 3.04 8.08 2.32; C 2.32 6.92 2.76; C 1.10 7.37 3.32; C 1.05 8.77 3.21; W 11.00 -1.80 0.76; C 12.06 -1.81 2.75; C 11.28 -3.01 2.72; C 9.91 -2.64 2.69; C 9.83 -1.22 2.74; C 11.15 -0.70 2.75; W 7.97 1.48 0.74; C 9.03 1.74 2.87; C 9.54 1.56 4.16; C 8.49 1.20 5.02; C 7.30 1.13 4.29; C 7.62 1.44 2.94"}}, {"copies": 8, "per_nm²": 4.8, "each_further_copy_eV": {"rev-vdW-DF2": 7.8, "r²SCAN+rVV10": 8.45, "optB88-vdW": 7.53, "RPBE": 8.97, "range": "1.44 eV, 18% of their mean size (0.92 eV without RPBE)", "signs": "agree"}, "mean_of_all_copies_eV": {"rev-vdW-DF2": 5.14, "r²SCAN+rVV10": 5.7, "optB88-vdW": 5.11, "RPBE": 6.83}, "in_rev-vdW-DF2": {"copies_by_their_bonds": {"W to 5 Si and 2 W": 8}, "bonds_to_the_slab_Å": {"W–Si": "2.48 to 2.64", "W–W": "3.15 to 3.29"}, "to_the_nearest_other_copy_Å": "2.99 to 3.08", "mean_bader_charge_e": 0.05, "work_function_eV": 4.0, "largest_move_of_a_slab_atom_Å": 0.2, "structure_Å": "W 1.50 1.39 0.77; C 1.76 2.62 2.66; C 2.86 1.69 2.59; C 2.35 0.38 2.74; C 0.94 0.47 2.87; C 0.57 1.84 2.83; W 11.10 4.69 0.78; C 11.83 4.34 3.04; C 11.54 3.70 4.28; C 10.56 4.45 4.94; C 10.22 5.56 4.16; C 10.99 5.51 2.96; W 7.89 8.06 0.76; C 8.86 9.35 2.49; C 9.14 7.99 2.70; C 7.91 7.30 2.93; C 6.86 8.27 2.84; C 7.46 9.53 2.55; W 4.72 -1.73 0.76; C 4.54 -2.13 2.90; C 4.10 -2.43 4.22; C 4.47 -1.37 5.04; C 5.17 -0.41 4.27; C 5.25 -0.87 2.96; W 4.69 4.71 0.76; C 4.51 4.30 2.90; C 4.07 4.01 4.22; C 4.44 5.07 5.04; C 5.14 6.03 4.27; C 5.22 5.57 2.96; W 1.47 7.83 0.77; C 1.73 9.06 2.66; C 2.83 8.13 2.59; C 2.32 6.82 2.74; C 0.92 6.91 2.87; C 0.54 8.28 2.83; W 11.13 -1.75 0.78; C 11.86 -2.10 3.04; C 11.57 -2.74 4.28; C 10.58 -1.99 4.94; C 10.25 -0.88 4.16; C 11.02 -0.93 2.96; W 7.92 1.62 0.76; C 8.88 2.91 2.49; C 9.17 1.55 2.70; C 7.93 0.86 2.93; C 6.89 1.83 2.84; C 7.49 3.09 2.55"}}, {"copies": 9, "per_nm²": 5.4, "mean_of_all_copies_eV": {"rev-vdW-DF2": 6.76, "r²SCAN+rVV10": 7.48, "optB88-vdW": 6.71, "RPBE": 8.61}, "in_rev-vdW-DF2": {"copies_by_their_bonds": {"W to 5 Si and 2 W": 3, "W to 1 Si": 2, "W to 2 Si": 2, "C to 1 Si (×2); W to 5 Si and 2 W": 1, "W to 3 Si and 1 W": 1}, "bonds_to_the_slab_Å": {"C–Si": "1.86 to 1.96", "W–Si": "2.46 to 3.02", "W–W": "2.51 to 3.35"}, "to_the_nearest_other_copy_Å": "2.16 to 2.90", "contacts_of_bonding_length_between_copies": {"C–W": 6, "W–W": 3, "H–W": 1}, "mean_bader_charge_e": -0.07, "work_function_eV": 3.3, "largest_move_of_a_slab_atom_Å": 1.56, "structure_Å": "W 11.16 6.26 3.12; C 11.46 6.81 5.42; C 10.18 6.21 5.36; C 10.33 4.86 4.96; C 11.72 4.60 4.76; C 12.42 5.82 5.04; W 1.35 1.54 0.84; C 1.63 2.74 2.85; C 0.39 3.11 2.25; C -0.43 1.94 2.19; C 0.29 0.86 2.78; C 1.54 1.34 3.21; W 4.49 11.12 0.86; C 5.47 10.95 2.96; C 4.11 10.56 3.15; C 3.29 11.66 2.79; C 4.16 12.72 2.39; C 5.51 12.30 2.53; W 7.78 1.73 0.64; C 10.07 3.66 1.37; C 9.77 2.67 2.51; C 8.31 2.69 2.69; C 7.76 3.69 1.66; C 8.92 4.64 1.52; W 7.93 7.97 0.73; C 8.36 9.39 2.46; C 7.33 8.46 2.86; C 7.88 7.15 2.89; C 9.34 7.34 2.70; C 9.66 8.79 2.99; W 8.96 13.49 2.59; C 9.41 13.99 4.93; C 8.06 13.56 4.83; C 8.06 12.21 4.43; C 9.41 11.80 4.25; C 10.25 12.91 4.57; W 3.35 7.76 1.18; C 2.87 7.08 3.49; C 4.27 7.26 3.34; C 4.72 6.38 2.31; C 3.64 5.42 2.02; C 2.43 6.10 2.56; W 3.88 3.25 2.35; C 4.38 4.27 4.55; C 3.65 3.12 4.91; C 4.28 1.99 4.33; C 5.47 2.44 3.66; C 5.54 3.88 3.82; W -1.05 8.56 2.69; C 1.03 9.55 3.11; C 0.40 9.26 4.36; C -0.77 10.09 4.45; C -0.85 10.84 3.24; C 0.27 10.53 2.44"}}], "denser_layers": "The search stopped once further copies bound over 3.5 eV more weakly than a lone one on PET-MAD. Beyond 7 in the cell further copies bind over 3.5 eV more weakly than a lone one in rev-vdW-DF2, so those rows are forced packings. A real layer may saturate well before that, or take up more by rebuilding the face further.", "lower_structures": ["In rev-vdW-DF2, with 9 in the cell, a start in which a copy broke up ended 3.50 eV a cell lower, so that layer is at best metastable."], "whether_the_methods_agree_on_further_copies": {"margin_eV": 0.05, "on_each_member's_sign": {"agree": 8, "disagree": 0}, "on_each_pair's_order": {"agree": 21, "disagree": 2, "too_close_to_tell": 5}}, "doubts": ["Some of these results are doubtful; see the notes after them."], "notes_on_the_results": {"doubts": ["With 9 in the cell, atoms of the slab move by up to 1.6 Å, which the listed structures don't show. So those energies include a lifting of atoms or a rebuilding of the face, which wasn't searched for itself. They can lie several eV a cell above the lowest, so no further copy's energy is listed between such a row and the next."]}, "run_times": ["a search for a fragment's layers with the learned potential PET-MAD (222 atoms): 5,640 s on 16 vCPUs (AMD EPYC).", "anneals by molecular dynamics, and relaxations with a learned potential, and not DFT, 9 runs (123 to 211 atoms): 45 to 135 s each on one shared H100.", "relaxations with a learned potential, and not DFT, 9 runs (123 to 211 atoms): 1 to 3 s each on one shared H100.", "rev-vdW-DF2 relaxation of a slab in our DFT code, 34 runs (112 to 211 atoms): 51 to 3,897 s each on 16 vCPUs (AMD EPYC, Intel Xeon).", "rev-vdW-DF2 single point on a slab in our DFT code, with a search for lower electronic states, 10 runs (112 to 200 atoms): 35 to 595 s each on 16 vCPUs (AMD EPYC).", "r²SCAN+rVV10 single point on a slab in our DFT code, with a search for lower electronic states, 9 runs (112 to 200 atoms): 165 to 628 s each on 16 vCPUs (AMD EPYC, Intel Xeon).", "optB88-vdW single point on a slab in our DFT code, with a search for lower electronic states, 9 runs (112 to 200 atoms): 70 to 129 s each on 16 vCPUs (AMD EPYC).", "RPBE single point on a slab in our DFT code, with a search for lower electronic states, 9 runs (112 to 200 atoms): 61 to 130 s each on 16 vCPUs (AMD EPYC, Intel Xeon).", "rev-vdW-DF2 single point on a slab in our DFT code, with a search for lower electronic states (211 atoms): 188 s on 32 vCPUs (AMD EPYC).", "r²SCAN+rVV10 single point on a slab in our DFT code, with a search for lower electronic states (211 atoms): 220 s on 32 vCPUs (Intel Xeon).", "optB88-vdW single point on a slab in our DFT code, with a search for lower electronic states (211 atoms): 95 s on 32 vCPUs (AMD EPYC).", "RPBE single point on a slab in our DFT code, with a search for lower electronic states (211 atoms): 56 s on 32 vCPUs (Intel Xeon)."]}